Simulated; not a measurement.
{"formula": "LiTlNd2Mo4O16", "space_group": "C2/c", "property": "point defect", "of": {"defect": "Li on Tl's site"}, "method": {"name": "r²SCAN supercell at one k-point, searched from several starting structures in PBEsol, corrected for its size, and set against HSE06's band edges", "program": "VASP 6.6.1, with our DFT code for the band edges and the permittivity, and pydefect 0.10.1 for the correction"}, "notes": ["Charges from +2 to −2 were calculated, in a supercell of 144 atoms whose images lie 10.3 Å apart. There, at one mean-value k-point, away from Γ, VASP relaxed 16 defect structures with PBEsol, and then, with r²SCAN, the best at each charge that the defect held. A relaxation stops, often at its first step in the second functional, once it is predicted to gain under 4 meV more in the first or 8 meV in the second, and that gain is counted. One that runs out of steps may have up to 50 meV left. The size correction (after Kumagai and Oba) uses a static permittivity of 11.8 to 16.1 by axis.", "O₂ is taken as no richer than at 1000 K and 1 bar, and all else is at 0 K.", "An electron that might trap itself beside it wasn't sought. Only the nearest neighbours are listed, so longer bonds may be left out. In such a compound of Mo and Tl, HSE06's gap may be too wide as well as too narrow, and the levels' depths err with it. The edges' error also passes into the formation energies of charged states, and of those with a shallow or localised carrier.", "The remaining notes are on the crystal's structure and ground state.", "Nd is calculated as trivalent, with its 4f electrons held in the core, so their moment and levels are left out. Its PAW file is pslibrary's, regenerated with an added f projector that was set by agreement with VASP.", "The gap in r²SCAN is usually too narrow, but the 4f levels that are left out, above all Pr's and Tb's, can really lie inside a wide gap, and make the real one narrower still.", "The ground state's values with spin–orbit coupling are our DFT code's without it, plus the changes that VASP finds in r²SCAN, since our DFT code can't add it with our PAW files that hold 4f electrons in the core."], "caution": "Some of these results are doubtful; see the notes after them.", "values": {"host_band_gap_eV": 3.81, "stable_charges": [0], "further_charges_may_be_stable": true, "transition_levels": [], "formation_energy_with_fermi_level_at_valence_band_top_eV": {"0": 0.57}, "formation_energy_with_fermi_level_in_mid_gap_eV": 0.57, "growth_for_these_energies": {"favours_the_defect": "most", "chemical_potentials_from_elements_at_0_K_eV": {"Li": -3.48, "Tl": -1.54}, "in_equilibrium_with": ["solid Li₂MoO₄ from the Materials Project", "solid Nd₂Mo₃O₁₂ from the Materials Project"]}, "opposite_growth": {"chemical_potentials_from_elements_at_0_K_eV": {"Li": -3.4, "Tl": -1.33}, "in_equilibrium_with": ["solid TlNdMo₂O₈ from the Materials Project"], "adds_to_formation_energy_eV": 0.13}}, "structure": {"cell": {"a": 5.331, "b": 12.956, "c": 19.656, "beta": 93.43}, "sites": [["Li", "4e", 0, 0.1848, 0.25], ["Tl", "4e", 0, 0.4649, 0.25], ["Nd", "8f", -0.0001, 0.3536, 0.0337], ["Mo", "8f", 0.0127, 0.2474, 0.6495], ["Mo", "8f", 0.0168, 0.0621, 0.0929], ["O", "8f", 0.1024, 0.0936, 0.3298], ["O", "8f", 0.1263, 0.3635, 0.8296], ["O", "8f", 0.1509, 0.1658, 0.0431], ["O", "8f", 0.1704, 0.2611, 0.5694], ["O", "8f", 0.2222, 0.044, 0.6022], ["O", "8f", 0.231, 0.2119, 0.715], ["O", "8f", 0.235, 0.1561, 0.8651], ["O", "8f", 0.2452, 0.4802, 0.5401]], "relaxed_in": "r²SCAN", "starting_structure": "a calculated one from the Materials Project"}, "ground_state": {"method": "r²SCAN", "program": "our DFT code", "energy_above_hull_meV_per_atom": 0, "magnetic_order_without_4f_moments": "none"}, "notes_on_the_results": {"notes": ["Aligned by the mean electrostatic potential, HSE06's valence-band top lies 0.39 eV below r²SCAN's, and its conduction-band bottom 0.38 eV above r²SCAN's, whose gap is 3.05 eV with the supercell's settings. These values leave out spin–orbit coupling, which hardly changes the ground state's gap. The 4f electrons of Nd are held in the core, so any band edge, level or trapping that they would bring is left out. Unless it is said below, a deep level stays put while those edges move, so its depth changes by that edge's shift.", "It isn't clear whether one of its orbitals shifts with a band edge from r²SCAN to HSE06, which leaves its acceptor level (between 3.32 and 3.70 eV above the valence-band top) unsettled.", "At a charge of 0, it has 4 O at 1.94 to 3.37 Å, where Tl had 10 O at 2.77 to 3.18 Å (of which 6 O are now 3.46 to 4.27 Å away), and lies 1.3 Å off the site. At a charge of −1, with one unpaired electron and 79% of the atoms' spin on one Mo, it has 3 O at 1.95 to 2.00 Å, where Tl had 10 O at 2.77 to 3.18 Å (of which 7 O are now 3.39 to 4.24 Å away), and lies 1.2 Å off the site. At a charge of +1 the defect has the localised hole. 46% of its orbital is on one Tl, with 15% in all on two O nearby. The Tl's 4 bonds to O, of 2.77 to 2.81 Å, shorten by between 0.07 and 0.30 Å. The Tl moves 0.31 Å relative to those neighbours.", "The following capture's numbers are only for information, and aren't settled, since the energy of one of its two charges isn't. At a charge of +1 the defect can capture an electron from the conduction-band bottom, which frees 3.19 eV. The atoms then move, by 7.4 amu^½ Å in mass-weighted distance, and give 0.92 eV to phonons, so the emission peaks at 2.27 eV. Of that relaxation, 0.19 eV is the correction for the cell's size, mostly for the ions' polarisation beyond it. The motion and its forces are only those within the cell. By the forces that set off that motion, the phonons' mean energy is 59 meV, and so the Huang–Rhys factor is 16. That makes the band 0.55 eV wide at half its height in the cold, and 0.61 eV at 300 K. The two states' parabolas cross 1.4 eV up, which is the classical barrier to capture without light. Any error in HSE06's gap passes into these energies.", "These further numbers aren't settled. A state at a charge of +2 isn't counted, since this method can't put a further, loosely held hole on the same footing as the trapped first one. If it is counted, then by r²SCAN's own states, at +2, 0 and −1, without the trapped one, (+2/0) lies 0.40 eV above the valence-band top.", "At a charge of −1, but for the move of the conduction-band bottom to HSE06's, electrons are bound hardly more deeply than in the perfect crystal, if at all, and may lie on the host. So that charge isn't counted. A hole traps itself beside it by 0.62 eV, and in the perfect crystal by 0.63 eV, so the defect hardly binds it, and the energy and levels at a charge of +1 aren't counted. Whether a charge more negative than 0 is stable isn't known, since that turns on an energy that this method can't give.", "These numbers aren't settled, and are only for information. With the Fermi level at the valence-band top, the formation energy came out at −0.05 eV at a charge of +1 and 3.89 eV at −1. A localised carrier's energy is from an orbital of the distorted cell without it, and moves with its band edge from r²SCAN to HSE06. Counted from the valence-band top, the runs put the level (+1/0) at 0.62 eV and the level (0/−1) at 3.32 eV."], "on_the_method": {"known_error": "This sort of defect wasn't checked systematically, but donors' levels deeper than 0.1 eV were 0.4 eV from measured ones on average, and anion vacancies' 0.6 eV; formation energies were 0.5 eV off for Schottky and Frenkel pairs, nearly all in halides, and a like calculation of neutral oxygen vacancies was 0.8 eV off."}}, "run_times": {"this_property": ["Our DFT code, r²SCAN single point, 2 runs (48 atoms): 14 s (20 k-points) and 26 s (75 k-points) on 16 vCPUs (Intel Xeon).", "Our DFT code, HSE06 single point with band energies (48 atoms, 12 k-points, bands at 2 k-points): 4.5 min on 32 vCPUs (Intel Xeon).", "Our DFT code, r²SCAN single point with band energies (48 atoms, 45 k-points, bands at 4 k-points): 31 s on 16 vCPUs (Intel Xeon).", "Our DFT code, r²SCAN DFPT Γ-point phonons, permittivity and Born charges with their ground state (48 atoms, 20 k-points, 72-point k-mesh for the field's response in a reduced basis): 1.8 h on 16 vCPUs (Intel Xeon).", "pydefect, finite-size charge corrections, 21 runs: 2 to 9 s each on 4 vCPUs, summing to 74 s.", "Its runs, timed or not, include those on the perfect crystal, and any on an element, but not those behind its hull of competing phases."]}}